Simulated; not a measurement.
{"formula": "Rb2Ni2PtS4", "space_group": "Fmmm", "property": "Bader charges", "method": {"name": "r²SCAN, with Bader's analysis of the density", "program": "our DFT code", "known_error": "In our tests on over 100 crystals, our DFT code's and VASP's mean charges of an element differed by 0.01 e in the median, and by about 0.3 e at most, in perchlorates, where our DFT code's match a calculation with all the electrons."}, "notes": ["A Bader charge is not an oxidation state: in a salt it's usually smaller, and in an alloy it also counts how the atoms share the space.", "Our own script averages the atoms' charges, and gives any maximum of the density on a bond between two like atoms of a non-metal or metalloid to those atoms.", "The values leave out spin–orbit coupling.", "The remaining notes are on the crystal's structure and ground state.", "The gap in r²SCAN is typically 20 to 30% too narrow, by our tests."], "structure": {"cell": {"a": 5.859, "b": 10.541, "c": 13.53}, "sites": [["Rb", "8i", 0, 0, 0.3412], ["Ni", "8e", 0.25, 0.25, 0], ["Pt", "4a", 0, 0, 0], ["S", "16m", 0, 0.1741, 0.1078]], "relaxed_in": "r²SCAN", "starting_structure": "a calculated one from the Open Quantum Materials Database"}, "values": {"mean_charges_e": {"Rb": 0.83, "Ni": 0.51, "Pt": 0.07, "S": -0.69}, "mean_basin_volumes_Å3": {"Rb": 27.4, "Ni": 13.4, "Pt": 22.0, "S": 26.3}}, "ground_state": {"method": "r²SCAN", "program": "our DFT code", "energy_above_hull_meV_per_atom": 10, "magnetic_order": "none"}, "run_times": {"this_property": ["Our DFT code, r²SCAN single point with Bader charges (9 atoms, 240 k-points): 24 s on 4 vCPUs (AMD EPYC)."]}}